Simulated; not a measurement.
{"formula": "Ag2HgSiSe3S", "space_group": "Cm", "property": "quasiparticle band gap", "method": {"name": "G₀W₀ from r²SCAN with the DFT code's correction for the incomplete basis, without phonons or spin–orbit coupling, but for the values that name the coupling", "program": "The DFT code, with the basis correction from", "known_error": "In our tests on 29 compounds of Ag, G₀W₀ from r²SCAN with the basis correction and the self-energy's diagonal alone missed 16 measured band gaps by 0.2 eV on average (by 7% in the median) and by 0.4 at worst, and was too wide in 4 and too narrow in 12. It lay from 0.27 eV below to 0.70 eV above the 13 measured optical gaps, which excitons can lower, and differed from them by 9% in the median. Spin–orbit coupling was included in those tests."}, "notes": ["For the gap with spin–orbit coupling, each band edge is moved as the coupling moves it in r²SCAN.", "Coordinates of k are in the reciprocal axes of the conventional cell."], "caution": "The crystal's structure or ground state is in some doubt; see the notes after the results.", "values": {"band_gap_eV": 1.38, "gap_type": "indirect", "valence_top_at": "zone-boundary point k = (1, 0, −0.5)", "conduction_bottom_at": "Γ", "least_direct_gap_eV": 1.45, "least_direct_gap_at": "Γ", "numerical_error_eV": 0.25, "quasiparticle_weight_at_valence_top": 0.75, "quasiparticle_weight_at_conduction_bottom": 0.78, "gap_between_the_same_states_in_r²SCAN_eV": 0.66, "gap_between_the_same_states_with_bare_exchange_eV": 6.4, "band_gap_with_spin_orbit_eV": 1.36, "valence_top_with_spin_orbit_at": "near k = (0.96, 0, −0.4)", "least_direct_gap_with_spin_orbit_eV": 1.44}, "structure": {"cell": {"a": 8.233, "b": 8.092, "c": 7.083, "beta": 124.71}, "sites": [["Ag", "4b", 0, 0.2216, 0], ["Hg", "2a", 0.5828, 0, 0.5001], ["Si", "2a", 1.0372, 0, 0.4786], ["Se", "2a", 0.6978, 0, 0.2221], ["Se", "4b", 0.1248, 0.2211, 0.7218], ["S", "2a", 0.1646, 0, 0.2918]], "relaxed_in": "r²SCAN+rVV10", "starting_structure": "a calculated one from the Open Quantum Materials Database"}, "ground_state": {"method": "r²SCAN+rVV10", "program": "dft", "energy_above_hull_meV_per_atom": 42, "band_gap_eV": 0.63, "band_gap_with_spin_orbit_eV": 0.62, "magnetic_order": "none"}, "notes_on_the_results": {"notes": ["G₀W₀ starts from r²SCAN without rVV10, whose gap on this structure is 0.66 eV.", "On 72 k-points, with the screening and the empty bands cut off at 100 eV, G₀W₀'s gap is an unconverged 1.21 eV between the final edge states. Extrapolating the mesh, from 32 and 72 points, changes that by +0.04 eV. The DFT code's own correction for the incomplete basis, taken from two further runs on that finer mesh, one without it and one with it and with the program's own choice of bands and screening cutoff, changes it by +0.13 eV. The numerical error is about ±0.25 eV, mostly from the basis. The basis's share of that error isn't measured for this crystal, but is taken as 40% of the correction, and at least 0.25 eV.", "The compact d levels of Ag converge very slowly with the basis in GW, so where they form a band edge, the gap rests on the DFT code's correction for that basis, and may be off by a few tenths of an eV.", "Spin–orbit coupling changes r²SCAN's gap by under 0.02 eV.", "As is usual, this G₀W₀ takes only the self-energy's diagonal, and linearises the quasiparticle equation. The weights Z are from the runs without the basis correction.", "The DFT code gives the quasiparticle levels and their correction for the basis, and our own scripts extrapolate them in k-points and interpolate them onto a denser mesh of k-points.", "The remaining notes are on the crystal's structure and ground state.", "The crystal's relaxation moved far from the starting structure."]}, "run_times": {"this_property": ["G₀W₀@r²SCAN quasiparticle energies with their ground state, 2 runs (8 atoms, 498 bands, 100 eV screening cutoff): 23 s (32 k-points) and 49 s (72 k-points) on 16 vCPUs (AMD EPYC).", "r²SCAN+rVV10 single point with band energies, 2 runs (8 atoms, 128 k-points): 11 s (bands at 1 k-point) and 22 s (bands at 30 k-points) on 4 vCPUs (Intel Xeon).", "G₀W₀@r²SCAN quasiparticle energies without the basis correction, with their ground state (8 atoms, 72 k-points, 498 bands, 100 eV screening cutoff): 3.1 min on 4 vCPUs (Intel Xeon).", "G₀W₀@r²SCAN quasiparticle energies with the basis correction, with their ground state (8 atoms, 72 k-points, 316 bands, 100 eV screening cutoff): 3.3 min on 4 vCPUs (Intel Xeon).", "r²SCAN single point, 2 runs (8 atoms): 10 s (60 k-points) and 21 s (200 k-points) on 4 vCPUs (AMD EPYC).", "r²SCAN single point with band energies (8 atoms, 128 k-points, bands at 173 k-points): 15 s on 16 vCPUs (AMD EPYC).", "r²SCAN single point with band energies, 2 runs (8 atoms, 128 k-points): 12 s (bands at 1 k-point) and 14 s (bands at 10 k-points) on 4 vCPUs.", "r²SCAN+SOC single point with band energies (8 atoms, 75 k-points, with a search for the band edges over many further k-points): 47 s on 4 vCPUs (Intel Xeon 6975P-C).", "Together these used 58 vCPU-minutes."]}}